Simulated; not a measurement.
{"formula": "Li4RuH6", "space_group": "R-3c", "property": "spin–orbit splittings at the band edges", "method": {"name": "r²SCAN with spin–orbit coupling", "program": "dft", "known_error": "In our tests on 11 semiconductors with no atom heavier than tellurium, r²SCAN's split-off energies were typically 5% under the measured ones (in Carrier and Wei, arXiv:cond-mat/0403409), while its gaps are usually too narrow, and its spin splittings have had only one test against measurement (Sakano et al., arXiv:1205.3005)."}, "notes": ["The bands, and so the gap, were made self-consistent with spin–orbit coupling, with no atom moved.", "The crystal has an inversion, which with time reversal keeps every level twofold, so no band's spins are split.", "The remaining notes are on the crystal's structure and ground state.", "The gap in r²SCAN is typically 20 to 30% too narrow, by our tests."], "values": {"r²SCAN_gap_without_the_coupling_eV": 2.83, "r²SCAN_gap_with_the_coupling_eV": 2.75, "valence_top_at": "Γ", "conduction_bottom_at": "Γ", "valence_spin_splitting_meV": 0, "valence_spin_splitting_coefficient_α_eV_Å": 0, "conduction_spin_splitting_meV": 0, "conduction_spin_splitting_coefficient_α_eV_Å": 0}, "structure": {"cell": {"a": 8.108, "c": 9.894}, "sites": [["Li", "6a", 0, 0, 0.25], ["Li", "18e", 0.3851, 0, 0.25], ["Ru", "6b", 0, 0, 0], ["H", "36f", 0.0414, 0.1886, 0.3999]], "relaxed_in": "r²SCAN", "starting_structure": "a calculated one from the Materials Project"}, "ground_state": {"method": "r²SCAN", "program": "dft", "energy_above_hull_meV_per_atom": 0, "magnetic_order": "none"}, "notes_on_the_results": {"notes": ["Without the coupling, the valence edge at Γ has three levels within 159 meV. With it, the second pair of levels there lies 145 meV lower than the first, and the third 252 meV lower. The closest fit to one threefold level has a split-off energy of 166 meV, with the reverse of the coupling's sign in p orbitals. That doesn't count as a value, since without the coupling another level lies only 165 meV beyond them, and may be among those pairs.", "Without the coupling, the conduction edge isn't a threefold level that lies clear of the other bands, so it gets no split-off energy."]}, "run_times": {"this_property": ["r²SCAN+SOC single point with band energies (22 atoms, 54 k-points, with a search for the band edges over many further k-points): 6 s on 16 vCPUs (AMD EPYC)."]}}